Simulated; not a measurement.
{"material": "amorphous Hf₇₉Y₂₁ oxynitride with 44% N", "family": "amorphous high-κ oxides", "design": {"base": "Hf", "second": "Y", "second_percent": 21, "third": null, "third_percent": 0, "fourth": null, "fourth_percent": 0, "nitrogen": 44}, "nominal_atomic_percent": {"Hf": 30.94, "N": 26.77, "O": 34.07, "Y": 8.22}, "method": "One cell of this glass, which learned potentials quenched from the melt and DFT then relaxed. One cell's values scatter about the glass's. Springs kept the hot anions from pairing. So fast a quench leaves more disorder than a real glass has, and the composition may really crystallise or unmix. VASP then calculated the cells in r²SCAN+rVV10 at one k-point, without spin. A cell counts as relaxed if no force is over 0.15 eV/Å. A learned potential proposes how the ions follow a strain or a field, and directions in which it slides are pinned. That can leave one cell's modulus a fifth too high. The moduli are Voigt's averages, an upper bound. Neighbours are counted within 1.32 times the cation's usual distance to its three nearest anions, and their means are over the cations. The mean bond length averages each kind of bond's median. The formation energy is from the elements' crystals and molecules, whose runs had their own cutoff and k-meshes, with no correction. The electrons' responses are plain r²SCAN's. The spectrum is of independent electrons on a finer mesh, with the empty bands raised by HSE06's shift. Tauc's line is fitted where α is 30,000 to 200,000 per cm, and no gap is given where it ends well below the cells' lowest transitions. The index is at 633 nm, from ε∞ in a finite field, with that spectrum's dispersion.", "check_against_measurements": {"summary": "Against measurements on dense films and bulk glasses of oxides and oxynitrides, this method's mean error, and its root-mean-square error in a change, were: density 1% low and 5% (45 cases); Young's modulus 18% low and 21% (29 cases); index 1% high and 3% (34 cases); dielectric constant κ 3% low and 37% (76 cases); Tauc gap 13% low and 23% (31 cases, and 1 with no value). Over amorphous materials of all sorts, they were 1% high and 2% for 50 bond lengths, and 1% high and 13% for 53 coordination numbers. No formation energy or thermal conductivity was compared.", "properties": {"density": {"bar": "met", "least_change_taken_as_resolved": "12%"}, "Young's modulus": {"bar": "missed, with an error in a change of 21% (23% among films), against a bar of 11% and 64% for predicting no change", "least_change_taken_as_resolved": "26%"}, "refractive index": {"bar": "missed, with an error in a change of 4.1% among films, against a bar of 3.5% and 19% for predicting no change", "least_change_taken_as_resolved": "7%"}, "dielectric constant κ": {"bar": "missed, with an error in a change of 37% (45% among films), against a bar of 15% and 90% for predicting no change", "least_change_taken_as_resolved": "57%"}, "Tauc gap": {"bar": "missed, with an error in a change of 23%, against a bar of 9% and 39% for predicting no change", "least_change_taken_as_resolved": "26%"}, "mean bond length": {"bar": "missed, with an error in a change of 2.7% among films, against a bar of 2% and 22% for predicting no change", "least_change_taken_as_resolved": "4%"}, "mean coordination number": {"bar": "missed, with an error in a change of 13% (15% among films), against a bar of 10% and 69% for predicting no change", "least_change_taken_as_resolved": "17%"}}}, "atoms_in_the_cell": {"Hf": 30, "N": 26, "O": 33, "Y": 8}, "density_g_per_cm3": 8.774, "youngs_modulus_gpa": 140.32, "mean_coordination": 5.737, "mean_bond_length_angstrom": 2.157, "formation_energy_ev_per_atom": -2.818, "bulk_modulus_gpa": 134.708, "shear_modulus_gpa": 52.895, "failures": [], "structure_from_the_learned_potential": {"cubic_cell_side_angstrom": 10.973, "positions_angstrom": {"Hf": [[9.455, 4.298, 2.507], [10.023, 3.731, 7.486], [1.378, 8.786, 10.397], [7.977, 8.833, 8.952], [6.805, 3.384, 7.854], [4.495, 0.626, 1.713], [2.934, 4.072, 7.304], [9.329, 7.386, 3.169], [8.7, 2.92, 10.558], [10.165, 1.211, 4.394], [3.68, 6.881, 0.519], [9.575, 10.115, 0.873], [5.022, 2.683, 5.403], [1.142, 6.583, 2.313], [3.522, 4.11, 2.855], [1.451, 9.624, 2.641], [4.601, 3.604, 10.309], [9.927, 8.983, 6.491], [7.75, 0.451, 6.952], [2.649, 1.474, 4.042], [5.82, 6.273, 3.489], [6.632, 5.757, 0.158], [0.775, 1.489, 1.441], [7.633, 9.642, 4.234], [7.884, 3.809, 4.935], [6.395, 0.596, 9.93], [4.776, 9.623, 4.82], [2.774, 1.495, 9.473], [1.008, 3.973, 4.756], [6.39, 2.994, 2.355]], "N": [[8.787, 8.108, 5.021], [9.949, 4.182, 9.498], [5.556, 7.004, 1.461], [2.553, 0.425, 2.305], [2.818, 3.79, 9.371], [10.22, 8.884, 10.281], [7.857, 1.837, 8.914], [5.961, 7.862, 4.673], [1.598, 2.994, 2.883], [5.88, 4.208, 4.184], [8.123, 5.605, 3.643], [4.948, 3.823, 7.19], [8.19, 4.588, 6.871], [2.205, 8.153, 1.35], [9.163, 10.211, 7.913], [0.284, 8.118, 3.393], [9.243, 7.52, 7.789], [3.007, 3.42, 5.1], [8.411, 9.003, 2.309], [10.321, 5.968, 1.721], [5.644, 10.297, 2.987], [10.557, 0.305, 2.626], [10.01, 3.409, 4.571], [8.985, 10.846, 5.261], [6.964, 2.23, 6.076], [4.605, 2.205, 3.139]], "O": [[10.176, 1.814, 7.273], [1.077, 6.635, 10.211], [0.827, 4.33, 6.796], [7.803, 7.155, 10.459], [9.546, 1.014, 0.002], [3.033, 6.101, 6.982], [6.438, 10.363, 5.767], [1.252, 5.796, 4.198], [1.809, 10.554, 9.031], [4.925, 1.837, 9.229], [6.706, 4.074, 9.86], [0.939, 8.894, 6.517], [2.548, 5.246, 1.235], [1.05, 0.81, 5.129], [10.391, 3.141, 1.094], [6.571, 10.352, 8.369], [3.802, 5.995, 3.495], [3.609, 2.151, 0.411], [1.035, 1.943, 10.367], [5.117, 4.306, 1.317], [6.495, 7.669, 8.028], [7.873, 4.232, 1.1], [4.825, 5.81, 10.073], [2.815, 9.27, 4.163], [3.977, 0.656, 5.42], [0.818, 10.373, 0.655], [3.74, 8.925, 6.607], [7.715, 10.058, 10.737], [5.003, 10.477, 0.083], [6.442, 1.735, 0.778], [3.372, 8.116, 9.91], [8.125, 2.519, 3.203], [2.502, 1.816, 7.563]], "Y": [[6.392, 9.075, 1.254], [2.294, 10.662, 6.757], [1.036, 4.305, 10.661], [7.601, 6.791, 6.378], [4.373, 7.421, 8.12], [10.53, 0.527, 9.039], [2.204, 7.492, 5.419], [9.922, 6.656, 9.793]]}}, "structure_relaxed_by_dft": {"cubic_cell_side_angstrom": 10.961, "positions_angstrom": {"Hf": [[9.454, 4.304, 2.514], [9.982, 3.762, 7.462], [1.391, 8.734, 10.415], [8.005, 8.848, 8.915], [6.803, 3.405, 7.846], [4.401, 0.543, 1.745], [2.928, 4.079, 7.33], [9.291, 7.403, 3.174], [8.629, 2.867, 10.582], [10.148, 1.306, 4.375], [3.699, 6.82, 0.629], [9.569, 10.085, 0.811], [5.017, 2.678, 5.405], [1.225, 6.519, 2.464], [3.491, 3.976, 2.688], [1.439, 9.567, 2.684], [4.613, 3.642, 10.276], [9.91, 8.995, 6.389], [7.762, 0.488, 6.947], [2.64, 1.444, 4.094], [5.726, 6.193, 3.497], [6.67, 5.752, 0.17], [0.703, 1.462, 1.432], [7.755, 9.908, 4.082], [7.862, 3.858, 4.926], [6.405, 0.597, 9.896], [4.833, 9.514, 4.868], [2.809, 1.493, 9.49], [1.025, 3.995, 4.799], [6.41, 2.924, 2.307]], "N": [[8.611, 8.248, 4.921], [9.896, 4.163, 9.469], [5.616, 6.989, 1.477], [2.487, 0.421, 2.315], [2.806, 3.76, 9.378], [10.204, 8.874, 10.196], [7.859, 1.829, 8.864], [5.585, 7.575, 4.894], [1.576, 2.979, 2.863], [5.847, 4.165, 4.135], [8.062, 5.649, 3.649], [4.935, 3.808, 7.198], [8.15, 4.632, 6.846], [2.184, 8.089, 1.414], [9.193, 10.211, 7.852], [0.276, 8.092, 3.482], [9.23, 7.528, 7.662], [3.0, 3.38, 5.086], [8.41, 8.985, 2.219], [10.394, 5.934, 1.82], [5.665, 10.216, 2.981], [10.432, 0.323, 2.625], [9.992, 3.498, 4.575], [9.022, 10.944, 5.276], [6.954, 2.245, 6.062], [4.631, 2.13, 3.093]], "O": [[10.137, 1.85, 7.222], [1.054, 6.642, 10.108], [0.836, 4.305, 6.823], [7.827, 7.149, 10.415], [9.598, 0.999, 10.908], [3.027, 6.111, 7.07], [6.522, 10.271, 5.692], [1.274, 5.843, 4.386], [1.838, 10.528, 9.073], [4.918, 1.839, 9.233], [6.71, 4.083, 9.841], [0.936, 8.924, 6.523], [2.493, 5.176, 1.123], [1.028, 0.818, 5.12], [10.315, 3.122, 1.088], [6.584, 10.358, 8.316], [3.663, 5.951, 3.184], [3.685, 2.183, 0.472], [1.072, 1.918, 10.399], [5.157, 4.272, 1.288], [6.497, 7.673, 8.065], [7.87, 4.275, 1.131], [4.828, 5.816, 10.1], [2.829, 9.293, 4.213], [3.998, 0.667, 5.428], [0.786, 10.28, 0.725], [3.744, 8.975, 6.702], [7.718, 10.057, 10.674], [5.01, 10.514, 0.079], [6.762, 1.798, 0.654], [3.4, 8.097, 10.017], [8.117, 2.485, 3.244], [2.455, 1.805, 7.591]], "Y": [[6.399, 9.046, 1.195], [2.316, 10.655, 6.78], [0.989, 4.301, 10.636], [7.498, 6.845, 6.316], [4.381, 7.433, 8.192], [10.565, 0.551, 8.974], [2.266, 7.521, 5.515], [9.916, 6.656, 9.638]]}}, "run_times": ["melt and quench on the learned potential PET-MAD-S 1.6 (with VASP's single points, to correct its pressure), 6 runs (97 atoms): 5,313 to 9,872 s each on 4 vCPUs (AMD EPYC).", "r²SCAN+rVV10 relaxation in VASP, 6 runs (97 atoms): 397 to 1,224 s each on 16 vCPUs (AMD EPYC).", "r²SCAN response to a field in VASP, 4 runs (97 atoms): 1,871 to 2,499 s each on 16 vCPUs (AMD EPYC).", "r²SCAN+rVV10 force constants in VASP, 4 runs (97 atoms): 658 to 1,042 s each on 16 vCPUs (AMD EPYC).", "r²SCAN+rVV10 elastic constants in VASP, 5 runs (97 atoms): 1,061 to 3,365 s each on 16 vCPUs (AMD EPYC).", "HSE06 levels in VASP, 4 runs (97 atoms): 184 to 623 s each on 16 vCPUs (AMD EPYC, Intel Xeon).", "r²SCAN optical spectrum in VASP, 4 runs (97 atoms): 558 to 817 s each on 16 vCPUs (AMD EPYC, Intel Xeon).", "r²SCAN+rVV10 elastic constants in VASP, with no result: 1,203 s on 16 vCPUs (AMD EPYC)."]}